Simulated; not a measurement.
{"formula": "Cr3Al", "space_group": "Pm-3n", "property": "orbital make-up of the electronic states", "method": {"name": "r²SCAN, with Löwdin's projections of the states", "program": "our DFT code", "known_error": "In our tests on 61 crystals, our DFT code and VASP agreed within 0.05 eV on a centre and 1 point on a share nine times in ten, but another choice of orbitals often changes a share by 10 to 60% of itself, and typically moves a centre by 0.1 eV, or by 0.3 for an early metal's d and 0.7 for a metal's p."}, "notes": ["Our DFT code projects the states on free atoms' orbitals, made orthogonal by Löwdin's method, and our own script averages over energy, so counts and shares are approximate.", "A shell's centre is the mean energy of the middle 80% of its filled states, over all its element's atoms, and its marks are the means around their 10% and 90% points. Its count includes its share of the bonds, so a formally empty shell has one too.", "Energies are from the Fermi level, and states are counted down to −17 eV. A shell may have gaps between its marks, so its centre is a mean and needn't be a level. Weight in a distant band can pull a mark far out, and the centre too.", "Densities of states are of both spins, and are converged to about 5%, except beside narrow peaks and in dips. Those at the Fermi level are averaged over about 0.1 eV, so beside a steep edge they take in its tail.", "The rest of the states lies in shells that aren't named, such as most elements' outer s, or in no orbital, as between the atoms. Most metals' empty p shells aren't projected on, so their neighbours' counts and shares take in part of that weight.", "The remaining notes are on the crystal's structure and ground state.", "r²SCAN puts the magnetic metals Cr, Fe and Co too low in energy beside many of their compounds, so one that has been made can seem unstable, most of all where that element is among its competing phases.", "r²SCAN can give a metal moments that are too large, or that the real one lacks, and can choose the wrong order.", "r²SCAN's large moments on Cr made several metals' volumes over 5% too large in our tests."], "caution": "The crystal's structure or ground state is in some doubt; see the notes after the results.", "values": {"filled_shells": {"Cr 3d": {"electrons_per_atom": 5.0, "centre_eV": -2.52, "lower_mark_eV": -4.1, "upper_mark_eV": -1.2}, "Al 3p": {"electrons_per_atom": 2.6, "centre_eV": -3.32, "lower_mark_eV": -5.6, "upper_mark_eV": -1.1}}, "states_at_the_fermi_level_per_eV_per_atom": 0.37, "mean_states_per_eV_per_atom_in_ranges_from_the_fermi_level": {"−1.5 to 0 eV": 0.51, "−0.3 to 0 eV": 0.27, "0 to 0.3 eV": 0.58, "0 to 1.5 eV": 0.89}, "shares_at_the_fermi_level_percent": {"Cr 3d": 66, "Al 3p": 14, "the rest": 21}, "states_at_the_fermi_level_per_eV_per_atom_of_its_element": {"Cr 3d": 0.32, "Al 3p": 0.2}}, "structure": {"cell": {"a": 4.88}, "sites": [["Cr", "6c", 0.25, 0, 0.5], ["Al", "2a", 0, 0, 0]], "relaxed_in": "r²SCAN", "starting_structure": "a calculated one from the Alexandria database"}, "ground_state": {"method": "r²SCAN", "program": "our DFT code", "energy_above_hull_meV_per_atom": 141, "magnetic_order": "antiferromagnetic"}, "notes_on_the_results": {"notes": ["Within 1.5 eV of the Fermi level the density of states, per eV and atom and averaged over about 0.1 eV, is highest (1.44) at +1.35 eV. Within 1.5 eV of the Fermi level it is lowest (0.26) at −0.20 eV.", "The remaining notes are on the crystal's structure and ground state.", "In its magnetic order, a distortion strains the crystal by up to 0.6% and shifts atoms by up to 0.09 Å, which is averaged out in the structure that is given."]}, "run_times": {"this_property": ["Our DFT code, r²SCAN single point with density of states (8 atoms, 7×7×7 k-mesh, 14×14×14 k-mesh for the density of states, spin-polarised): 48 s on 16 vCPUs (AMD EPYC)."]}}